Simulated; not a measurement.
{"series": "Reduction of Ti(IV) with n × chloride, at a net charge of +1, to Ti(III), with no proton", "what_changes": "the number of ligands, n", "about": "These values are gathered from the members' own records, and the series may have further members that aren't given here. A pair of members is compared in the methods that have both. The methods disagree on it if two put it in opposite orders, each by more than any stated margin, and it's otherwise too close to tell if one is within that margin. Signs are counted likewise. A percentage is null where the mean size is within the margin. Agreement between methods doesn't show that they're right.", "quantities": [{"quantity": "standard potential against the hydrogen electrode, in V, with 12 outer waters", "methods_and_checks": ["Single points in def2-TZVPD and SMD water, with any CCSD(T) in a local approximation (DLPNO) and near its basis limit, on B3LYP-D4's structures and vibrations of the lowest forms that a learned potential proposed, at 25 °C. Any CCSD(T) has ωB97M-V's outer waters. All methods share their arrangements, which scatter by about 6 kJ/mol a solute, so small differences between members may be chance. Against 76 potentials that were measured, or follow from measured constants, ωB97M-V's values with 12 outer waters were 0.20 V off on average (34% of their mean size), with a mean error of +0.12. The other methods' average misses were: PBE0-D3(BJ) 0.19, r²SCAN-D4 0.31, CCSD(T) 0.08 (on 12). Between like-charged cases that differ only in the ion or the ligand, the 104 changes were off by 35% of their measured mean size, and 96% of the 83 of 0.2 V or more had the right sign. Within one oxidation state, the 46 changes were off by 14% of their measured mean size, and 100% of the 35 of 0.2 V or more had the right sign. The check of ωB97M-V, whose marks were 0.3 V, 50% and 85%, was passed."], "members": [{"member": "n = 1", "note": "[TiOCl(H₂O)₄]⁺ + e⁻ ⇌ [TiCl(OH)₂(H₂O)₃].", "ωB97M-V": -0.26, "PBE0-D3(BJ)": -0.37, "r²SCAN-D4": -0.78}, {"member": "n = 3", "note": "[TiCl₃(H₂O)₃]⁺ + e⁻ ⇌ [TiCl₃(H₂O)₃].", "ωB97M-V": 0.76, "PBE0-D3(BJ)": 0.57, "r²SCAN-D4": -0.02}], "agreement": {"margin": 0.05, "all methods": {"on_each_member's_sign": {"agree": 1, "disagree": 0, "too_close_to_tell": 1}, "on_each_pair's_order": {"agree": 1, "disagree": 0}}, "PBE0-D3(BJ) against ωB97M-V": {"on_each_member's_sign": {"agree": 2, "disagree": 0}, "on_each_pair's_order": {"agree": 1, "disagree": 0}, "mean_difference": -0.15, "mean_absolute_difference_as_percent_of_the_mean_size": 29.4, "mean_absolute_difference_in_changes_between_members_as_percent_of_their_mean_size": 7.8}, "r²SCAN-D4 against ωB97M-V": {"on_each_member's_sign": {"agree": 1, "disagree": 0, "too_close_to_tell": 1}, "on_each_pair's_order": {"agree": 1, "disagree": 0}, "mean_difference": -0.65, "mean_absolute_difference_as_percent_of_the_mean_size": 127.5, "mean_absolute_difference_in_changes_between_members_as_percent_of_their_mean_size": 25.5}}}, {"quantity": "standard potential against the hydrogen electrode, in V, with no outer waters", "methods_and_checks": ["Single points in def2-TZVPD and SMD water, with any CCSD(T) in a local approximation (DLPNO) and near its basis limit, on B3LYP-D4's structures and vibrations of the lowest forms that a learned potential proposed, at 25 °C. Each species' form was chosen by ωB97M-V, allowing for outer waters, and so needn't be its lowest without them, or in another method. Against 76 potentials that were measured, or follow from measured constants, ωB97M-V's values with no outer waters were 0.47 V off on average (83% of their mean size), with a mean error of +0.43. The other methods' average misses were: PBE0-D3(BJ) 0.36, r²SCAN-D4 0.27, LC-ωPBE-D3(BJ) 0.44, CCSD(T) 0.29 (on 12). Between like-charged cases that differ only in the ion or the ligand, the 104 changes were off by 29% of their measured mean size, and 99% of the 83 of 0.2 V or more had the right sign. Within one oxidation state, the 46 changes were off by 18% of their measured mean size, and 100% of the 35 of 0.2 V or more had the right sign. The check of ωB97M-V, whose marks were 0.3 V, 50% and 85%, was missed."], "members": [{"member": "n = 1", "note": "[TiOCl(H₂O)₄]⁺ + e⁻ ⇌ [TiCl(OH)₂(H₂O)₃].", "ωB97M-V": 0.02, "PBE0-D3(BJ)": -0.26, "r²SCAN-D4": -0.63, "LC-ωPBE-D3(BJ)": -0.12}, {"member": "n = 3", "note": "[TiCl₃(H₂O)₃]⁺ + e⁻ ⇌ [TiCl₃(H₂O)₃].", "ωB97M-V": 1.21, "PBE0-D3(BJ)": 0.8, "r²SCAN-D4": 0.31, "LC-ωPBE-D3(BJ)": 1.2}], "agreement": {"margin": 0.05, "all methods": {"on_each_member's_sign": {"agree": 1, "disagree": 0, "too_close_to_tell": 1}, "on_each_pair's_order": {"agree": 1, "disagree": 0}}, "PBE0-D3(BJ) against ωB97M-V": {"on_each_member's_sign": {"agree": 1, "disagree": 0, "too_close_to_tell": 1}, "on_each_pair's_order": {"agree": 1, "disagree": 0}, "mean_difference": -0.345, "mean_absolute_difference_as_percent_of_the_mean_size": 56.1, "mean_absolute_difference_in_changes_between_members_as_percent_of_their_mean_size": 10.9}, "r²SCAN-D4 against ωB97M-V": {"on_each_member's_sign": {"agree": 1, "disagree": 0, "too_close_to_tell": 1}, "on_each_pair's_order": {"agree": 1, "disagree": 0}, "mean_difference": -0.775, "mean_absolute_difference_as_percent_of_the_mean_size": 126.0, "mean_absolute_difference_in_changes_between_members_as_percent_of_their_mean_size": 21.0}, "LC-ωPBE-D3(BJ) against ωB97M-V": {"on_each_member's_sign": {"agree": 1, "disagree": 0, "too_close_to_tell": 1}, "on_each_pair's_order": {"agree": 1, "disagree": 0}, "mean_difference": -0.075, "mean_absolute_difference_as_percent_of_the_mean_size": 12.2, "mean_absolute_difference_in_changes_between_members_as_percent_of_their_mean_size": 10.9}}}]}